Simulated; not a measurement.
{"formula": "RbLiLa2O4", "space_group": "Cmcm", "property": "Bader charges", "method": {"name": "r²SCAN, with Bader's analysis of the density", "program": "our DFT code", "known_error": "In our tests on over 100 crystals, our DFT code's and VASP's mean charges of an element differed by 0.01 e in the median, and by about 0.3 e at most, in perchlorates, where our DFT code's match a calculation with all the electrons."}, "notes": ["A Bader charge is not an oxidation state: in a salt it's usually smaller, and in an alloy it also counts how the atoms share the space.", "Our own script averages the atoms' charges, and gives any maximum of the density on a bond between two like atoms of a non-metal or metalloid to those atoms.", "The remaining notes are on the crystal's structure and ground state.", "The gap in r²SCAN is typically 20 to 30% too narrow, by our tests."], "values": {"mean_charges_e": {"Rb": 0.82, "Li": 0.88, "La": 2.04, "O": -1.45}, "mean_basin_volumes_Å3": {"Rb": 26.1, "Li": 3.1, "La": 19.5, "O": 17.4}}, "structure": {"cell": {"a": 3.705, "b": 12.389, "c": 12.033}, "sites": [["Rb", "4c", 0, 0.0993, 0.25], ["Li", "4c", 0, 0.8166, 0.25], ["La", "8f", 0, 0.3674, 0.0575], ["O", "4a", 0, 0, 0], ["O", "4c", 0, 0.3973, 0.25], ["O", "8f", 0, 0.2488, 0.6033]], "relaxed_in": "r²SCAN", "starting_structure": "a calculated one from the Alexandria database"}, "ground_state": {"method": "r²SCAN", "program": "our DFT code", "energy_above_hull_meV_per_atom": 4, "magnetic_order": "none"}, "run_times": {"this_property": ["Our DFT code, r²SCAN single point with Bader charges (16 atoms, 180 k-points): 47 s on 4 vCPUs (Intel Xeon)."]}}